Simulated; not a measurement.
{"formula": "Tl3LaTm2Te6", "space_group": "C2/m", "property": "refractive index and optical absorption", "method": {"name": "r²SCAN+rVV10 by independent particles, moved to HSE06's gap, without excitons, local fields, phonons or spin–orbit coupling", "program": "our DFT code", "known_error": "We have no test with 4f electrons held in the core, and in our tests on 54 other crystals with direct gaps over 1.2 eV, it missed the refractive index measured below the gap by 3% on average."}, "notes": ["The onsets share the error of HSE06's gap. In our tests on six semiconductors with 4f electrons in the core, HSE06's gap was narrower than the measured one, mostly an edge of absorption, by 0.35 eV on average and by up to 0.6.", "Coordinates of k are in the reciprocal axes of the conventional cell.", "The remaining notes are on the crystal's structure and ground state.", "Tm is calculated as trivalent, with its 4f electrons held in the core, so their moment and levels are left out. Its PAW file is pslibrary's, regenerated with an added f projector that was set by agreement with VASP.", "Tm's empty 4f level may really lie below the conduction band, and narrow the gap.", "Without spin–orbit coupling, a narrow gap in r²SCAN+rVV10 of a compound of Sb, Te, Hg or Tl can be too wide as well as too narrow.", "With spin–orbit coupling a gap in r²SCAN+rVV10 is usually too narrow, so it needn't be nearer the real one than the gap without.", "The ground state's values with spin–orbit coupling are our DFT code's without it, plus the changes that VASP finds in r²SCAN, since our DFT code can't add it with our PAW files that hold 4f electrons in the core."], "caution": "Some of these results are doubtful; see the notes after them.", "structure": {"cell": {"a": 7.711, "b": 13.342, "c": 8.468, "beta": 107.65}, "sites": [["Tl", "2a", 0, 0, 0], ["Tl", "4g", 0, 0.3387, 0], ["La", "2d", 0, 0.5, 0.5], ["Tm", "4h", 0, 0.1674, 0.5], ["Te", "4i", 0.2221, 0, 0.713], ["Te", "8j", 0.2471, 0.3257, 0.7179]], "relaxed_in": "r²SCAN+rVV10", "starting_structure": "a calculated one from the Alexandria database"}, "values": {"refractive_index_at_long_wavelengths": 2.97, "electronic_permittivity": 8.85, "refractive_index_at_589_nm": 3.45, "refractive_index_at_589_nm_by_polarisation": {"along b": 3.42, "at 6° from a": 3.43, "nearly perpendicular to the ab plane": 3.48}, "birefringence_at_long_wavelengths": 0.061, "birefringence_at_589_nm": 0.06, "abbe_number": null, "onset_of_direct_absorption_at_1_per_μm_eV": 2.34, "onset_above_band_gap_eV": 1.25, "onset_of_direct_absorption_at_10_per_μm_eV": 2.86, "direct_absorption_at_589_nm_per_μm": 0.062, "efficiency_of_an_ideal_solar_cell_0.5_μm_thick_by_direct_absorption_percent": 6.3}, "ground_state": {"method": "r²SCAN+rVV10", "program": "our DFT code", "energy_above_hull_meV_per_atom": 5, "magnetic_order_without_4f_moments": "none"}, "notes_on_the_results": {"notes": ["Every transition is moved up by 0.23 eV, which makes the least direct gap 1.64 eV, as in HSE06. The band gap in HSE06 is 1.09 eV, and without phonons nothing is absorbed between the two.", "The transition across r²SCAN+rVV10's least direct gap, at a point near k = (0, 0.1, 0.5), is weak: its Kane energy 2|p|²/m is 0.01 eV, as a mean over polarisations. The first transition at that point whose mean Kane energy is 1 eV or more lies 1.11 eV higher.", "Direct absorption that is under 1 per μm, but can still matter in a thick piece, begins at the least direct gap of 1.64 eV.", "The polarisations' onsets lie close together: their spread, from where one reaches 1 per μm to where all do, is 0.06 eV.", "Up to 9 eV, the mean ε₂, smoothed by 0.1 eV, has peaks of 18 at 4.3 eV and 3.1 at 7.8 eV.", "Light of 589 nm lies above the direct gap, so the index there is the real part of a complex one, which we haven't tested and which can change fast with the wavelength. The mean index rises by 0.5436 from 656 to 486 nm, for an Abbe number of 4.5, which doesn't count, since the crystal absorbs at or near those wavelengths.", "Sunlight (AM1.5G) offers 44.3 mA/cm² above the band gap of 1.09 eV, of which a film 500 nm thick on a mirror, with no reflection at its front, absorbs 9.1 by direct transitions. With only the radiative loss of a perfect absorber with that gap, a film's efficiency would be 6.3%. With so indirect a gap a real film also absorbs with a phonon's help, as silicon does, and could be far more efficient.", "If p, d or f levels of Tl and Te form a band edge, spin–orbit coupling mixes them, which can brighten a weak or forbidden transition, though not one that parity forbids. The 4f electrons of Tm are held in the core, so every transition from or to them is missing, and the real crystal can absorb light below these onsets. r²SCAN+rVV10 misplaces the f levels of La, so the transitions from or to them are unreliable.", "Spin–orbit coupling, which is left out, narrows the least direct gap by an estimated 0.21 eV, and may move the onsets by as much. The absorption at 589 nm could then be much stronger.", "The remaining notes are on the crystal's structure and ground state.", "The ground state's band edges weren't searched for again with spin–orbit coupling, so its gap with that may be too wide."]}, "run_times": {"this_property": ["Our DFT code, HSE06 single point with band energies (12 atoms, 36 k-points, bands at 8 k-points): 3.9 min on 32 vCPUs (Intel Xeon).", "Our DFT code, r²SCAN+rVV10 single point with independent-particle optics (12 atoms, 100 k-points, 177 bands, k·p interpolation between the k-points): 2.1 min on 16 vCPUs (Intel Xeon).", "Our DFT code, r²SCAN+rVV10 single point with independent-particle optics (12 atoms, 100 k-points, 1 k-point for the optics, 43 empty bands): 35 s on 16 vCPUs (Intel Xeon).", "Together these used 2.8 vCPU-hours."]}}